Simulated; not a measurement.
{"formula": "Fe3Ni2", "space_group": "R-3m", "property": "orbital make-up of the electronic states", "method": {"name": "r²SCAN, with Löwdin's projections of the states", "program": "our DFT code", "known_error": "In our tests on 61 crystals, our DFT code and VASP agreed within 0.05 eV on a centre and 1 point on a share nine times in ten, but another choice of orbitals often changes a share by 10 to 60% of itself, and typically moves a centre by 0.1 eV, or by 0.3 for an early metal's d and 0.7 for a metal's p."}, "notes": ["Our DFT code projects the states on free atoms' orbitals, made orthogonal by Löwdin's method, and our own script averages over energy, so counts and shares are approximate.", "A shell's centre is the mean energy of the middle 80% of its filled states, over all its element's atoms, and its marks are the means around their 10% and 90% points. Its count includes its share of the bonds, so a formally empty shell has one too.", "Energies are from the Fermi level, and states are counted down to −12 eV. A shell may have gaps between its marks, so its centre is a mean and needn't be a level. Weight in a distant band can pull a mark far out, and the centre too.", "Densities of states are of both spins, and are converged to about 5%, except beside narrow peaks and in dips. Those at the Fermi level are averaged over about 0.1 eV, so beside a steep edge they take in its tail.", "The rest of the states lies in shells that aren't named, such as most elements' outer s, or in no orbital, as between the atoms. Most metals' empty p shells aren't projected on, so their neighbours' counts and shares take in part of that weight.", "The remaining notes are on the crystal's structure and ground state.", "r²SCAN puts the magnetic metals Cr, Fe and Co too low in energy beside many of their compounds, so one that has been made can seem unstable, most of all where that element is among its competing phases.", "r²SCAN can give a metal moments that are too large, or that the real one lacks, and can choose the wrong order."], "caution": "The crystal's structure or ground state is in some doubt; see the notes after the results.", "values": {"filled_shells": {"Fe 3d": {"electrons_per_atom": 6.7, "centre_eV": -2.89, "lower_mark_eV": -5.0, "upper_mark_eV": -0.9}, "Ni 3d": {"electrons_per_atom": 8.8, "centre_eV": -2.36, "lower_mark_eV": -4.2, "upper_mark_eV": -1.0}}, "states_at_the_fermi_level_per_eV_per_atom": 1.0, "mean_states_per_eV_per_atom_in_ranges_from_the_fermi_level": {"−1.5 to 0 eV": 1.27, "−0.3 to 0 eV": 1.0, "0 to 0.3 eV": 0.81, "0 to 1.5 eV": 0.82}, "shares_at_the_fermi_level_percent": {"Fe 3d": 53, "Ni 3d": 34, "the rest": 12}, "states_at_the_fermi_level_per_eV_per_atom_of_its_element": {"Fe 3d": 0.89, "Ni 3d": 0.86}}, "structure": {"cell": {"a": 2.53, "c": 30.892}, "sites": [["Fe", "3a", 0, 0, 0], ["Fe", "6c", 0, 0, 0.2013], ["Ni", "6c", 0, 0, 0.3995]], "relaxed_in": "r²SCAN", "starting_structure": "a calculated one from the Alexandria database"}, "ground_state": {"method": "r²SCAN", "program": "our DFT code", "energy_above_hull_meV_per_atom": 105, "magnetic_order": "ferromagnetic"}, "notes_on_the_results": {"notes": ["Within 1.5 eV of the Fermi level the density of states, per eV and atom and averaged over about 0.1 eV, is highest (2.95) at −1.40 eV. Within 1.5 eV of the Fermi level it is lowest (0.56) at −0.60 eV.", "The remaining notes are on the crystal's structure and ground state.", "Another structure of this formula, one from the Materials Project in space group P4/mmm, lies 87 meV per atom below the crystal."]}, "run_times": {"this_property": ["Our DFT code, r²SCAN single point with density of states (5 atoms, 16×16×16 k-mesh, 30×30×30 k-mesh for the density of states, spin-polarised): 83 s on 16 vCPUs (AMD EPYC)."]}}